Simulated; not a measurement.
{"formula": "CaIn(BO3)2", "space_group": "R-3", "property": "electric field gradients and quadrupole couplings", "method": {"name": "r²SCAN", "program": "dft", "known_error": "In our tests on 74 crystals, none a known magnet or with a U, 83 quadrupole couplings lay typically 10% from the measured ones, but small ones can be far off, and in four salts with nearly degenerate d orbitals Fe's Mössbauer splittings were mostly 1.6 to 3 times too large."}, "notes": ["The gradients are for atoms at rest. Vzz is the tensor's principal value of largest size. A coupling is the size of eQVzz/h, for the isotope's tabulated quadrupole moment Q (Stone, IAEA, INDC(NDS)-0833, 2021).", "Spin–orbit coupling is left out, which can move the gradients at and beside In. In our tests it moved some heavy elements' by next to nothing, and Bi's in Bi₂Se₃ by over half.", "The gradients are those of the magnetic state, whose order, uneven filling of the orbitals or slight distortion can give a site a gradient or an asymmetry that the structure's symmetry forbids. Where it makes a site's atoms differ, the largest is given. An NQR line leaves out the hyperfine field of that order, which would split it.", "The remaining notes are on the crystal's structure and ground state.", "r²SCAN can give a metal moments that are too large, or that the real one lacks, and can choose the wrong order."], "caution": "Some of these results are doubtful; see the notes after them.", "values": {"sites": {"Ca": {"Vzz_1e21_V_per_m2": -2.2, "asymmetry": 0.0, "isotope": "43Ca", "quadrupole_coupling_size_MHz": 2.17, "highest_NQR_line_MHz": 0.466}, "In": {"Vzz_1e21_V_per_m2": -1.65, "asymmetry": 0.0, "Vzz_axis": "along c", "isotope": "115In", "quadrupole_coupling_size_MHz": 30.8, "highest_NQR_line_MHz": 5.13}, "B": {"Vzz_1e21_V_per_m2": 2.74, "asymmetry": 0.0, "isotope": "11B", "quadrupole_coupling_size_MHz": 2.69, "highest_NQR_line_MHz": 1.35}, "O": {"Vzz_1e21_V_per_m2": 4.44, "asymmetry": 0.8, "isotope": "17O", "quadrupole_coupling_size_MHz": 2.75, "highest_NQR_line_MHz": 0.752}}}, "structure": {"cell": {"a": 4.917, "c": 16.561}, "sites": [["Ca", "3a", 0, 0, 0], ["In", "3b", 0, 0, 0.5], ["B", "6c", 0, 0, 0.2427], ["O", "18f", 0.0165, 0.2859, 0.2443]], "relaxed_in": "r²SCAN", "starting_structure": "a calculated one from the Alexandria database"}, "ground_state": {"method": "r²SCAN", "program": "dft", "energy_above_hull_meV_per_atom": 107, "magnetic_order": "ferromagnetic", "kind_of_order_is_decided_in_this_method": false}, "notes_on_the_results": {"notes": ["By Löwdin's projections, In's p orbital along the axis of Vzz holds 0.39 electrons, and the two across it 0.35 each on average. These counts move charge from anions to cations, so they compare only between sites with like neighbours, and to about 0.03 electron. In our tests an imbalance of under 0.2 electron followed the gradient poorly.", "At Ca, B and O, a coarser mesh of k-points may change the gradient by up to a quarter, or by 0.04 × 10²¹ V/m² where it is small.", "The remaining notes are on the crystal's structure and ground state.", "The magnetic order is undecided, since a rougher run with opposed spins, which are slight within the atomic spheres, ended near or below parallel spins and wasn't followed up.", "The crystal's carriers and moments are those of holes in its anions' p bands. A functional without exact exchange spreads such holes too far, and so can a hybrid on the same symmetric structure. A real crystal would probably trap them, on single anions or in bonds between two, and not be a magnetic metal."]}, "run_times": {"this_property": ["r²SCAN single point with electric field gradients, 2 runs (10 atoms, spin-polarised): 50 s (2,000 k-points) and 90 s (4,500 k-points) on 16 vCPUs (AMD EPYC).", "r²SCAN single point (10 atoms, 800 k-points, spin-polarised): 26 s on 16 vCPUs (AMD EPYC).", "Together these used 44 vCPU-minutes."]}}